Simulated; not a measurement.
{"formula": "SrAg6F8", "space_group": "R-3", "property": "infrared spectrum", "method": {"name": "r²SCAN, from the harmonic vibrations at Γ and the Born charges", "program": "dft", "known_error": "In our tests of r²SCAN on 200 measured infrared and Raman lines of 41 crystals, half of the frequencies were within 1.6% and nine in ten within 7%, soft ones worst, but no intensity was compared with a measurement."}, "notes": ["By symmetry, the optical modes are 7Ag + 7Eg, seen in Raman spectra alone; and 7Au + 7Eu, seen in infrared spectra alone.", "Only a few kinds of bond are examined in naming a mode's motion, so it may also stretch others.", "The lines are at their harmonic, transverse frequencies. Stability away from Γ wasn't calculated. Intensities are areas, averaged over directions and for a mole of the formula as it's written. A relative one has the largest as 100, and is null where symmetry forbids the line. Brackets give the direction of the field that is absorbed. Only the main shares of the kinetic energy are given.", "The remaining notes are on the crystal's structure and ground state.", "r²SCAN puts Cu's and Ag's filled d levels too high, so such a compound's gap is typically 1 to 2 eV too narrow, and can close."], "values": {"infrared_active_lines": 14, "strongest_line_cm-1": 211, "its_intensity_km_per_mol": 716, "total_intensity_km_per_mol": 2573, "highest_polar_longitudinal_frequency_cm-1": 364, "lines": [{"frequency_cm-1": 31, "symmetry": "Eg", "relative_intensity": null, "raman_active": true, "kinetic_energy": "Ag 84%, F 16%"}, {"frequency_cm-1": 42, "symmetry": "Eu (⊥ c)", "relative_intensity": 2, "raman_active": false, "kinetic_energy": "Ag 80%"}, {"frequency_cm-1": 53, "symmetry": "Au (∥ c)", "relative_intensity": 2, "raman_active": false, "kinetic_energy": "Ag 74%, F 15%"}, {"frequency_cm-1": 62, "symmetry": "Au (∥ c)", "relative_intensity": 0, "raman_active": false, "kinetic_energy": "Ag 85%"}, {"frequency_cm-1": 64, "symmetry": "Ag", "relative_intensity": null, "raman_active": true, "kinetic_energy": "Ag 88%"}, {"frequency_cm-1": 66, "symmetry": "Eu (⊥ c)", "relative_intensity": 0, "raman_active": false, "kinetic_energy": "Ag 87%"}, {"frequency_cm-1": 70, "symmetry": "Eg", "relative_intensity": null, "raman_active": true, "kinetic_energy": "Ag 93%"}, {"frequency_cm-1": 74, "symmetry": "Ag", "relative_intensity": null, "raman_active": true, "kinetic_energy": "Ag 68%, F 32%"}, {"frequency_cm-1": 97, "symmetry": "Ag", "relative_intensity": null, "raman_active": true, "kinetic_energy": "Ag 82%, F 18%"}, {"frequency_cm-1": 99, "symmetry": "Eg", "relative_intensity": null, "raman_active": true, "kinetic_energy": "Ag 84%, F 16%"}, {"frequency_cm-1": 116, "symmetry": "Eu (⊥ c)", "relative_intensity": 48, "raman_active": false, "kinetic_energy": "F 82%", "motion": "stretches Ag–F"}, {"frequency_cm-1": 127, "symmetry": "Ag", "relative_intensity": null, "raman_active": true, "kinetic_energy": "F 67%, Ag 33%", "motion": "stretches Ag–F"}, {"frequency_cm-1": 129, "symmetry": "Au (∥ c)", "relative_intensity": 34, "raman_active": false, "kinetic_energy": "F 73%, Ag 25%"}, {"frequency_cm-1": 153, "symmetry": "Eu (⊥ c)", "relative_intensity": 10, "raman_active": false, "kinetic_energy": "Sr 70%, Ag 24%"}, {"frequency_cm-1": 155, "symmetry": "Eg", "relative_intensity": null, "raman_active": true, "kinetic_energy": "F 83%, Ag 17%", "motion": "stretches Ag–F"}, {"frequency_cm-1": 165, "symmetry": "Au (∥ c)", "relative_intensity": 20, "raman_active": false, "kinetic_energy": "Sr 66%, Ag 20%"}, {"frequency_cm-1": 200, "symmetry": "Ag", "relative_intensity": null, "raman_active": true, "kinetic_energy": "F 88%", "motion": "stretches Ag–F"}, {"frequency_cm-1": 211, "symmetry": "Eu (⊥ c)", "relative_intensity": 100, "raman_active": false, "kinetic_energy": "F 85%", "motion": "stretches Ag–F"}, {"frequency_cm-1": 218, "symmetry": "Eg", "relative_intensity": null, "raman_active": true, "kinetic_energy": "F 90%", "motion": "stretches Ag–F"}, {"frequency_cm-1": 237, "symmetry": "Au (∥ c)", "relative_intensity": 16, "raman_active": false, "kinetic_energy": "F 95%", "motion": "stretches Ag–F"}, {"frequency_cm-1": 253, "symmetry": "Au (∥ c)", "relative_intensity": 16, "raman_active": false, "kinetic_energy": "F 96%", "motion": "stretches Ag–F"}, {"frequency_cm-1": 276, "symmetry": "Ag", "relative_intensity": null, "raman_active": true, "kinetic_energy": "F 85%"}, {"frequency_cm-1": 290, "symmetry": "Eu (⊥ c)", "relative_intensity": 8, "raman_active": false, "kinetic_energy": "F 95%", "motion": "stretches Ag–F"}, {"frequency_cm-1": 295, "symmetry": "Au (∥ c)", "relative_intensity": 25, "raman_active": false, "kinetic_energy": "F 83%, Ag 15%", "motion": "stretches Ag–F"}, {"frequency_cm-1": 297, "symmetry": "Eg", "relative_intensity": null, "raman_active": true, "kinetic_energy": "F 97%", "motion": "stretches Ag–F"}, {"frequency_cm-1": 318, "symmetry": "Eg", "relative_intensity": null, "raman_active": true, "kinetic_energy": "F 90%", "motion": "stretches Ag–F"}, {"frequency_cm-1": 321, "symmetry": "Eu (⊥ c)", "relative_intensity": 77, "raman_active": false, "kinetic_energy": "F 90%", "motion": "stretches Ag–F"}, {"frequency_cm-1": 366, "symmetry": "Ag", "relative_intensity": null, "raman_active": true, "kinetic_energy": "F 98%", "motion": "stretches Ag–F"}]}, "structure": {"cell": {"a": 9.522, "c": 8.954}, "sites": [["Ag", "18f", 0.0041, 0.2192, 0.3805], ["Sr", "3a", 0, 0, 0], ["F", "6c", 0, 0, 0.2815], ["F", "18f", 0.0446, 0.7811, 0.101]], "relaxed_in": "r²SCAN", "starting_structure": "a calculated one from the Alexandria database"}, "ground_state": {"method": "r²SCAN", "program": "dft", "energy_above_hull_meV_per_atom": 58, "magnetic_order": "none"}, "notes_on_the_results": {"notes": ["The Born charges, as means over directions and each element's atoms, are 1.25 for Ag, 2.71 for Sr and −1.28 for F. A line's dipole needn't follow from the mean Born charges, since their principal values run from 1.00 to 1.56 for Ag and from −1.55 to −1.03 for F."]}, "run_times": {"this_property": ["r²SCAN DFPT Γ-point phonons, permittivity and Born charges with their ground state (15 atoms, 5×5×5 k-mesh, further k-points of its own for the field's response): 67 s on 16 vCPUs (AMD EPYC)."]}}